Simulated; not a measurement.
{"material": "Fm-3m HoS(100) on I4/mmm TiAl₃(001)", "family": "joints between two conductors", "design": {"substrate": "TiAl3", "film": "HoS", "fit": 1}, "method": "One abrupt interface between two stoichiometric slabs in vacuum, at 0 K, with the film strained to the substrate. Indices are on the axes of each space group's standard setting. Each crystal was relaxed beforehand in r²SCAN+rVV10 in VASP. The learned potential PET-MAD ranked its faces and endings, and with D3 chose the arrangement, and but for magnetic metals and some other magnets set the film's thinning and inner displacements and each slab's far face, which DFT holds as they are. r²SCAN+rVV10 in our DFT code (PAW, 480 eV, dipole correction) relaxed up to 6 Å on each side of the interface, and the same atoms of each slab alone, for up to three pairs of endings. The values are those of the pair with the highest work of separation less the cost of its two cuts, which is the potential's less what the bare slabs gain in DFT.", "check_against_measurements": {"summary": "The works were compared with published values for 30 pairs. The 6 pairs of solid elements, whose values rest on estimated surface energies, were 0.27 J/m² off (root mean square), but the 24 of a metal on a carbide, nitride or boride, mostly measured as liquid drops and then raised by 28% (the median by which the solid metals' calculated surface energies exceed their liquids' measured surface tensions), were 1.3 J/m² too high on average, and their differences hardly beat predicting none (1.15 against 1.26 J/m²). The work functions of 41 faces, nearly all of elements, were 0.31 eV off, and 0.11 eV too low on average. Works between other compounds, and the distance, are unchecked. About a fifth of the library was added after this comparison: most of its magnets, ordered alloys and semimetals, every crystal of over 24 atoms, and those with Pr, Nd or a noble gas.", "properties": {"work of separation": {"bar": "missed, with an error in a change of 1.18 J/m², against a bar of 0.45 and 1.44 for predicting no change", "least_change_taken_as_resolved": "1.45 J/m²"}, "contact potential": {"bar": "missed, with an error in a change of 0.41 eV, against a bar of 0.30 and 0.82 for predicting no change", "least_change_taken_as_resolved": "0.45 eV"}}}, "warnings": ["The 4f electrons of Ho are held in the core, as for a trivalent atom, by pslibrary's PAW files with an added f projector that was set by agreement with VASP.", "Nothing tests how far the two crystals would react in time, or whether this interface could be grown. Other faces, endings or oxygen contents can give very different values."], "caution": "Some of these results are doubtful; see the notes after them.", "substrate": {"formula": "TiAl3", "space_group": "I4/mmm", "lattice_lengths_A": [3.816, 3.816, 8.548], "face": "(001)", "cells_in_the_ending": 1, "outer_planes_before_relaxing": "TiAl, Al₂ at 2.1 Å", "on_the_relaxed_bare_face": "each element's outermost atom lies at a depth of 0.0 Å for Al and 0.1 Å for Ti", "bare_work_function_eV": 4.35}, "film": {"formula": "HoS", "space_group": "Fm-3m", "lattice_lengths_A": [5.457, 5.457, 5.457], "face": "(100)", "cells_in_the_ending": 1, "outer_planes_before_relaxing": "HoS, HoS at 2.7 Å", "on_the_relaxed_bare_face": "each element's outermost atom lies at a depth of 0.0 Å for S and 0.4 Å for Ho", "note": "The lattice lengths are the unstrained crystal's, and the bare levels the strained film's.", "bare_work_function_eV": 2.48}, "fit": "1 cell of HoS(100) on 1 of TiAl₃(001), with [01-1] along [100], in 14.6 Å² and 22 atoms; the film is strained by −1.1% and −1.1% in the plane and +0.4% along its normal", "values": {"work_of_separation_J_per_m2": 2.59, "shortest_distance_across_A": 2.45, "contact_potential_eV": -1.87}, "standard_errors": {}, "definitions": {"work_of_separation_J_per_m2": "The energy to part the interface into two relaxed slabs, with the film still strained.", "shortest_distance_across_A": "The shortest distance between an atom of the substrate and one of the film.", "contact_potential_eV": "The film's work function less the substrate's, on the bare faces that join."}, "search": ["the learned potential PET-MAD, with D3's dispersion, relaxed 32 placings of 2 pairs of endings, and has a work of separation of 2.45 J/m² for this one", "TiAl₃ ends, before relaxing and in one cell of its face, in TiAl, Al₂ at 2.1 Å", "HoS ends, before relaxing and in one cell of its face, in HoS, HoS at 2.7 Å", "the potential has no spin, and was given Y in place of Ho"], "other_endings": ["in the same DFT with TiAl₃ ending in Al₂, TiAl at 2.1 Å, which ranks 0.74 J/m² behind: contact potential −1.76 eV and work of separation 1.82 J/m², with a bare work function of 4.24 eV for TiAl₃ and Ho–Al nearest across (its joined cell's furthest atom, of Ho, moved 0.53 Å)"], "bonding": "shortest distance across 2.45 Å (S–Ti, the film's atom first); contacts within 1.17 times their covalent radii and 0.7 Å of both atoms' shortest: S–Ti 6.9 per nm² at 2.45 Å, Ho–Al 6.9 per nm² at 2.86 Å", "structure": {"cell_A": [[3.816, 0.0, 0.0], [0.0, 3.816, 0.0], [0.0, 0.0, 38.4]], "symbols": "Al Al Ti Al Al Al Ti Al Al Al Ti Al Ho S Ho S Ho S Ho S Ho S", "substrate_atoms": 12, "positions_from_the_learned_potential_A": [[1.91, 0.0, 6.98], [0.0, 1.91, 6.98], [0.0, 3.81, 9.02], [1.91, 1.91, 9.08], [3.82, 1.91, 11.17], [1.91, 0.0, 11.17], [1.91, 1.91, 13.3], [0.0, 0.0, 13.27], [1.91, 0.0, 15.4], [0.0, 1.91, 15.4], [0.0, 3.81, 17.67], [1.91, 1.9, 17.28], [1.92, 1.89, 31.08], [0.01, 3.8, 31.42], [0.01, 3.8, 28.52], [1.91, 1.89, 28.44], [1.92, 1.89, 25.72], [0.01, 3.8, 25.72], [3.81, 3.81, 22.95], [1.9, 1.91, 22.95], [1.9, 1.9, 20.14], [3.81, 3.81, 20.2]], "relaxed_positions_A": [[1.91, 0.0, 6.98], [0.0, 1.91, 6.98], [0.0, 3.81, 9.02], [1.91, 1.91, 9.08], [3.82, 1.91, 11.17], [1.91, 0.0, 11.17], [1.91, 1.91, 13.33], [0.0, -0.0, 13.28], [1.91, -0.0, 15.43], [0.0, 1.91, 15.43], [0.0, 3.82, 17.74], [1.91, 1.91, 17.32], [1.91, 1.91, 30.98], [0.0, 3.82, 31.31], [0.0, 3.81, 28.42], [1.91, 1.91, 28.34], [1.91, 1.91, 25.62], [0.0, 3.81, 25.62], [3.82, 3.81, 22.88], [1.91, 1.91, 22.9], [1.91, 1.91, 20.18], [3.82, 3.81, 20.19]], "largest_force_eV_per_A": 0.017}, "notes_on_the_results": {"known_limit": "Where our DFT code holds a lanthanide's 4f shell in the core, it uses pslibrary's PAW files with an added f projector. That projector was set by agreement with VASP, so a repeat in VASP isn't wholly independent. "}, "run_times": ["structure search with the learned potential PET-MAD and D3 (22 atoms): 91 s on 16 vCPUs (AMD EPYC).", "r²SCAN+rVV10 relaxation of a slab in our DFT code, 5 runs (10 to 22 atoms): 15 to 59 s each on 16 vCPUs (AMD EPYC, Intel Xeon).", "r²SCAN+rVV10 single point of a slab in our DFT code, 5 runs (10 to 22 atoms): 4 to 51 s each on 16 vCPUs (AMD EPYC, Intel Xeon)."]}